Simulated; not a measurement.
{"formula": "Mg14ZnGa", "space_group": "Amm2", "property": "optical response and colour of a metal", "method": {"name": "r²SCAN", "program": "dft", "known_error": "In our tests on 21 metals, its reflectance near 633 nm missed the measured one by 4 percentage points in the median, but by 19 to 28 in copper, TiN and AuAl₂, and in an earlier test by 38 in VN."}, "notes": ["The spectrum is that of independent particles, without local fields or spin–orbit coupling. The free electrons' damping isn't calculated, but taken as 0.1 eV. The transitions between bands are smeared by 0.1 eV, and their lifetimes, which would smooth peaks and dips, are left out.", "A reflectance is a flat surface's at normal incidence, and the colour is that of its mirror reflection in daylight. They and ε are means over polarisations. The film is free-standing and has that mean ε, and the sunlight is AM1.5G. The sphere is far smaller than the wavelength, and a value for a range is a mean over photon energy.", "The lowest plasmon is taken as the first energy at which ε₁ rises through zero with an ε₂ under 2, or under 5 if that zero is sharp. The strongest peak of energy loss can lie far higher. Over 8 eV ε₁ often grazes zero, so the plasmon can be many eV wide, and another zero could have counted. Its energy hasn't been tested against measurement."], "structure": {"cell": {"a": 10.015, "b": 6.351, "c": 10.766}, "sites": [["Mg", "2a", 0, 0, 0], ["Mg", "2a", 0, 0, 0.5001], ["Mg", "4c", 0.2517, 0, 0.1699], ["Mg", "4c", 0.2527, 0, 0.6694], ["Mg", "4d", 0, 0.2499, 0.7532], ["Mg", "4e", 0.5, 0.2499, 0.7443], ["Mg", "8f", 0.2656, 0.2487, 0.4234], ["Zn", "2b", 0.5, 0, 0.5045], ["Ga", "2b", 0.5, 0, 0.0031]], "relaxed_in": "r²SCAN", "starting_structure": "a calculated one from the Alexandria database"}, "values": {"unscreened_plasma_energy_of_free_electrons_eV": 5.78, "least_unscreened_plasma_energy_over_polarisations_eV": 5.7, "polarisation_of_plasmon_and_onset": "none, as they are those of the mean ε", "lowest_plasmon_eV": 11.28, "interband_onset_eV": null, "reflectance_percent": {"450 nm": 90, "550 nm": 90, "633 nm": 89, "650 nm": 89}, "permittivity_at_633_nm": {"ε1": -34, "ε2": 13}, "interband_ε2": {"0.5 eV": 170, "0.75 eV": 132, "1 eV": 77, "1.25 eV": 54, "1.5 eV": 31, "2 eV": 11, "3 eV": 3.0, "5 eV": 0.58}, "plasmonic_quality_−ε1/ε2_at_633_nm": 2.8, "colour_CIELAB": {"L*": 96, "a*": 0, "b*": 0, "C*": 0}, "sunlight_absorbed_by_an_opaque_piece_percent": 12, "daylight_through_a_10_nm_film_percent": 20, "width_of_hyperbolic_range_eV": 0.0, "absorption_of_a_small_sphere_in_water_um2_per_um3": {"400 to 700 nm": 4.6, "700 to 1350 nm": 1.2}, "mean_interband_ε2_from_800_to_2500_nm": 88}, "ground_state": {"method": "r²SCAN", "program": "dft", "energy_above_hull_meV_per_atom": 39, "magnetic_order": "none"}, "notes_on_the_results": {"notes": ["The free electrons' plasma energy is 5.78 eV (5.7 along a, 5.7 along b and 5.9 along c). With the transitions between bands, the lowest plasmon lies at 11.28 eV, where the mean ε₁ rises through zero and ε₂, with the free electrons' part, is 0.09.", "The mean ε₂ of the transitions between bands is already over 1 at 0.3 eV, the lowest energy that is looked at, so no onset is given. But it falls under 1 higher up. Counting only energies below 5 eV, it stays there longest from 4.26 eV, and that stretch lasts up to 20 eV, as far as is looked. A clear window, in which it stays under 1 just above the plasmon, is looked for only where the plasmon lies under 5 eV.", "The absorption of a small sphere of it in water has no strong, clear peak between 0.5 and 5 eV, but rises to 279 μm² per μm³ by 5 eV. The sphere's plasmon needs ε₁ near −3.5 and a small ε₂."]}, "run_times": {"this_property": ["r²SCAN single point with independent-particle optics (16 atoms, 180 k-points, 186 bands, k·p interpolation between the k-points): 5.2 min on 4 vCPUs (AMD EPYC)."]}}